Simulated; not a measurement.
{"formula": "Sb2Te3", "space_group": "R-3m", "property": "relaxed structure and ground state", "method": {"name": "HSEsol", "program": "dft", "in_general": "The crystal is relaxed with density functional theory in a plane-wave PAW code, using HSEsol, a hybrid of PBEsol with a quarter of exact exchange at short range, with spin. DFT starts from a learned potential's guess (PET-MAD or PET-OMat) where that lies near the starting structure, and from the starting structure too where the guess goes far. A few collinear magnetic orders are tried wherever a moment survives, and the relaxation keeps the starting symmetry unless such an order lowers it. All this is at 0 K, for perfectly ordered crystals, without zero-point energy, spin–orbit coupling, a Hubbard U or long-range dispersion forces. Here r²SCAN relaxes each crystal first and searches its magnetic orders. HSEsol then relaxes it again on a coarser k-mesh, and its energy is corrected to the usual mesh by the change that r²SCAN shows between the two. In HSE06, where we tested it, that leaves an error of about 2 meV per atom in an insulator, and up to 20 in a metal. Where both functionals give a crystal no moments and a gap of over 0.15 eV, and r²SCAN shows that the coarser mesh displaces its structure, that is corrected in the same way.", "caveats": ["Spin–orbit coupling, which is left out, may narrow or close this gap. In our tests on 257 tellurides, pooled over methods from PBE and r²SCAN to hybrids and G₀W₀, it took 0.2 eV off the gap in the median, and up to 0.6.", "HSEsol keeps HSE06's screening length, which HSE06's authors chose partly by its agreement with 13 solids' measured band gaps, and this crystal may have been among them."]}, "structure": {"cell": {"a": 4.244, "c": 30.526}, "sites": [["Sb", "6c", 0, 0, 0.3975], ["Te", "3a", 0, 0, 0], ["Te", "6c", 0, 0, 0.2142]], "relaxed_in": "HSEsol", "starting_structure": "a measured one from the Crystallography Open Database", "before_relaxation": {"space_group": "R-3m", "cell": {"a": 4.264, "c": 30.458}, "sites": [["Sb", "6c", 0, 0, 0.3988], ["Te", "3a", 0, 0, 0], ["Te", "6c", 0, 0, 0.2128]]}}, "values": {"volume_Å3_per_atom": 31.75, "density_g_per_cm3": 6.55, "formation_energy_eV_per_atom": -0.125, "band_gap_eV": 0.34, "least_direct_gap_eV": 0.34, "magnetic_order": "none"}, "measured": ["Measured at 302 K: a = 4.264 Å and c = 30.458 Å (Anderson and Krause, Acta Crystallographica B, 1974; COD 9007590). The relaxed volume is 0.7% smaller. In the measured cell, the relaxed fractional coordinates put every atom within 0.05 Å of its measured place."], "notes_on_the_results": {"notes": ["Relaxed Sb₂Te₃: space group R-3m, 5 atoms in the primitive cell, 31.75 Å³ per atom, 6.55 g/cm³", "Neighbours: Sb has 6 Te (3 at 2.97 and 3 at 3.14 Å) [SbTe₆ octahedron, angles 85 to 92°]. Te1 has 6 Sb at 3.14 Å. Te2 has 3 Sb at 2.97 Å.", "The strongest bonds, judged by their lengths, form layers, and the shortest contact between those is Te–Te at 3.80 Å.", "DFT ends in this structure both from the starting structure and from a learned potential's guess.", "Formation energy: −0.125 eV per atom, from rhombohedral Sb (space group R-3m) and trigonal Te (space group P3_121).", "Magnetism: no moments.", "r²SCAN had relaxed the crystal to 34.20 Å³ per atom.", "Band gap (HSEsol): 0.34 eV, direct, at Γ. Spin–orbit coupling, which is left out, may narrow or close this gap. In our tests on 257 tellurides, pooled over methods from PBE and r²SCAN to hybrids and G₀W₀, it took 0.2 eV off the gap in the median, and up to 0.6. On this structure r²SCAN's gap is 0.24 eV, from Γ to a point near k = (0, 0.09, 1.12), and its least direct gap is 0.26 eV. Here k is in the reciprocal axes of the conventional cell."]}, "run_times": {"this_calculation": ["r²SCAN single point, 9 runs (5 atoms): from 2 s (50 k-points) to 26 s (64 k-points, spin-polarised) on 4 vCPUs (Intel Xeon), summing to 79 s.", "r²SCAN relaxation, 7 runs (5 atoms): from 13 s (64 k-points, 6 steps) to 2.4 min (338 k-points, 8 steps) on 4 vCPUs (Intel Xeon), summing to 7.3 min.", "HSEsol relaxation, 2 runs (5 atoms): 3.6 min (128 k-points, 7 steps) and 7.5 min (50 k-points, 8 steps) on 16 vCPUs (Intel Xeon).", "HSEsol single point (5 atoms, 50 k-points): 17 s on 16 vCPUs (Intel Xeon).", "r²SCAN single point with band energies, 4 runs (5 atoms, 169 k-points): from 5 s (bands at 11 k-points) to 9 s (bands at 88 k-points) on 4 vCPUs (Intel Xeon), summing to 29 s.", "HSEsol single point with band energies, 4 runs (5 atoms, 100 k-points): from 31 s (bands at 3 k-points) to 2.8 min (bands at 7 k-points) on 16 vCPUs (Intel Xeon), summing to 5.3 min.", "Together these used 5.1 vCPU-hours."]}}